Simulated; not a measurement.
{"formula": "VPd4Cu3", "space_group": "P4/mmm", "property": "magnetic ground state among collinear orders", "method": {"name": "r²SCAN", "program": "dft", "known_error": "On metals of V to Ni other than oxides and halides in our tests, it told rightly whether a magnet has a net moment or is an antiferromagnet in 82 of 96, made strong magnets' net moments 14% too large on average, and gave moments to 13 of 22 that have no magnetic order. Its competing phases and elements may have used any of our builds. Put on one zero, their energies agreed within 0.13 meV per atom in nine of ten, but about one magnetic run in fifty ended in another state."}, "notes": ["The moments are spins alone, and a site's is that within a sphere whose radius is about 0.4 of its atom's shortest bond.", "Plain r²SCAN's moments in the antiferromagnetic metals that we tested were about right where the measured ones are large, but 1 to 2 μB too high where those are about 2 μB or less. Plain r²SCAN also gives moments, small or large, to many metals that have no magnetic order."], "caution": "Some of these results are doubtful; see the notes after them.", "values": {"magnetic_order": "antiferromagnetic", "kind_of_order_is_decided_in_this_method": true, "net_moment_μB_per_formula_unit": 0.0, "site_moments_μB": {"V": [1.19, -1.19]}, "list_of_orders": [{"order": "the ground state's order (spins opposed in 1/4 of the V–V pairs at 3.91 Å and all at 7.01 Å)", "energy_meV_per_magnetic_atom": -28}, {"order": "spins opposed in 1/4 of the V–V pairs at 3.91 Å and none at 7.01 Å", "energy_meV_per_magnetic_atom": -26}, {"order": "spins opposed in none of the V–V pairs at 3.91 Å and all at 7.01 Å", "energy_meV_per_magnetic_atom": -21}, {"order": "spins opposed in 3/4 of the V–V pairs at 3.91 Å and none at 7.01 Å", "energy_meV_per_magnetic_atom": -15.9}, {"order": "spins opposed in all of the V–V pairs at 3.91 Å and all at 7.01 Å", "energy_meV_per_magnetic_atom": -11.6}, {"order": "parallel spins (0.9 μB on V)", "energy_meV_per_magnetic_atom": 0}]}, "structure": {"cell": {"a": 3.916, "c": 7.015}, "sites": [["V", "1a", 0, 0, 0], ["Pd", "4i", 0, 0.5, 0.2484], ["Cu", "1b", 0, 0, 0.5], ["Cu", "1c", 0.5, 0.5, 0], ["Cu", "1d", 0.5, 0.5, 0.5]], "relaxed_in": "r²SCAN", "starting_structure": "a calculated one from the Alexandria database"}, "ground_state": {"method": "r²SCAN", "program": "dft", "energy_above_hull_meV_per_atom": 0}, "notes_on_the_results": {"notes": ["By their coarse meshes of k-points, the list's energies can be several meV off.", "The crystal's relaxation moved far from the starting structure.", "The crystal's relaxation began in space group Pmma with 16 atoms in the primitive cell, and ended within 0.03 Å of the higher symmetry of space group P4/mmm.", "Spins are opposed in 1/4 of the V–V pairs at 3.92 Å and in half at 5.54 Å. The spins form (012) layers 2.6 Å apart, two up and two down.", "This is the lowest state found from 18 collinear starts. The list's distances and energies, per V, are from rougher runs with fewer k-points, on the structure relaxed from parallel spins. With the two compared states relaxed and with the full k-points, this state lies 28 meV per V below parallel spins. The list leaves out further states, from −5.6 up.", "By our own fit to the orders' energies, the couplings compete. So a non-collinear order, which this search leaves out, is likely to be lower."]}}